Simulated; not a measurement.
{"formula": "Ca2Pt4CuSb3", "space_group": "P-4m2", "property": "Bader charges", "method": {"name": "r²SCAN, with Bader's analysis of the density", "program": "our DFT code", "known_error": "In our tests on over 100 crystals, our DFT code's and VASP's mean charges of an element differed by 0.01 e in the median, and by about 0.3 e at most, in perchlorates, where our DFT code's match a calculation with all the electrons."}, "notes": ["Sites are numbered by element in the order of the structure's list, and are given only where an element's atoms differ by 0.05 e or more.", "A Bader charge is not an oxidation state: in a salt it's usually smaller, and in an alloy it also counts how the atoms share the space.", "Our own script averages the atoms' charges, and gives any maximum of the density on a bond between two like atoms of a non-metal or metalloid to those atoms.", "Electrons between the atoms, as in an electride, count as an atom's unless the density has a maximum there.", "The values leave out spin–orbit coupling."], "values": {"mean_charges_e": {"Ca": 1.48, "Pt": -1.07, "Cu": 0.17, "Sb": 0.38}, "charges_of_unlike_sites_e": {"Pt1": -0.89, "Pt2": -0.9, "Pt3": -1.24, "Sb1": 0.34, "Sb2": 0.4}, "mean_basin_volumes_Å3": {"Ca": 14.5, "Pt": 25.5, "Cu": 14.8, "Sb": 22.2}}, "structure": {"cell": {"a": 4.489, "c": 10.534}, "sites": [["Ca", "2g", 0, 0.5, 0.2555], ["Pt", "1a", 0, 0, 0], ["Pt", "1b", 0.5, 0.5, 0], ["Pt", "2g", 0, 0.5, 0.6229], ["Cu", "1c", 0.5, 0.5, 0.5], ["Sb", "1d", 0, 0, 0.5], ["Sb", "2g", 0, 0.5, 0.8651]], "relaxed_in": "r²SCAN", "starting_structure": "a calculated one from the Alexandria database"}, "ground_state": {"method": "r²SCAN", "program": "our DFT code", "energy_above_hull_meV_per_atom": 63, "magnetic_order": "none"}, "run_times": {"this_property": ["Our DFT code, r²SCAN single point with Bader charges (10 atoms, 432 k-points): 62 s on 4 vCPUs (Intel Xeon)."]}}